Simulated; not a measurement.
{"formula": "La3Au2N", "space_group": "C2/c", "property": "optical response and colour of a metal", "method": {"name": "r²SCAN", "program": "dft", "known_error": "In our tests on 21 metals, its reflectance near 633 nm missed the measured one by 4 percentage points in the median, but by 19 to 28 in copper, TiN and AuAl₂, and in an earlier test by 38 in VN."}, "notes": ["The spectrum is that of independent particles, without local fields or spin–orbit coupling. The free electrons' damping isn't calculated, but taken as 0.1 eV. The transitions between bands are smeared by 0.1 eV, and their lifetimes, which would smooth peaks and dips, are left out.", "A reflectance is a flat surface's at normal incidence, and the colour is that of its mirror reflection in daylight. They and ε are means over polarisations. The film is free-standing and has that mean ε, and the sunlight is AM1.5G. The sphere is far smaller than the wavelength, and a value for a range is a mean over photon energy. The dip is the lowest clear local minimum from 390 to 750 nm, and its place is only rough.", "r²SCAN puts the filled d bands of Au too high, so any transitions from them begin too low, in a true metal by some tenths of an eV. r²SCAN misplaces the f levels of La, so the transitions from or to them are unreliable.", "The lowest plasmon is taken as the first energy at which ε₁ rises through zero with an ε₂ under 2, or under 5 if that zero is sharp. The strongest peak of energy loss can lie far higher. Over 8 eV ε₁ often grazes zero, so the plasmon can be many eV wide, and another zero could have counted. Its energy hasn't been tested against measurement."], "structure": {"cell": {"a": 12.037, "b": 7.458, "c": 7.268, "beta": 106.02}, "sites": [["La", "4e", 0, 0.1026, 0.25], ["La", "8f", 0.1364, 0.4336, 0.9835], ["Au", "8f", 0.1744, 0.1728, 0.6418], ["N", "4e", 0, 0.4186, 0.25]], "relaxed_in": "r²SCAN", "starting_structure": "a calculated one from the Alexandria database"}, "values": {"unscreened_plasma_energy_of_free_electrons_eV": 1.96, "least_unscreened_plasma_energy_over_polarisations_eV": 1.76, "polarisation_of_plasmon_and_onset": "in the direction in which the crystal conducts best", "lowest_plasmon_eV": 10.98, "interband_onset_eV": null, "reflectance_percent": {"450 nm": 30, "550 nm": 36, "633 nm": 44, "650 nm": 45}, "permittivity_at_633_nm": {"ε1": -1.4, "ε2": 8.9}, "dip_in_reflectance": {"wavelength_nm": 460, "reflectance_percent": 30}, "interband_ε2": {"0.5 eV": 53, "0.75 eV": 39, "1 eV": 30, "1.25 eV": 22, "1.5 eV": 13, "2 eV": 8.4, "3 eV": 8.4, "5 eV": 7.8}, "plasmonic_quality_−ε1/ε2_at_633_nm": 0.16, "colour_CIELAB": {"L*": 67, "a*": 5, "b*": 8, "C*": 9}, "sunlight_absorbed_by_an_opaque_piece_percent": 51, "daylight_through_a_10_nm_film_percent": 51, "width_of_hyperbolic_range_eV": 0.0, "absorption_of_a_small_sphere_in_water_um2_per_um3": {"400 to 700 nm": 22, "700 to 1350 nm": 9.0}, "mean_interband_ε2_from_800_to_2500_nm": 30}, "ground_state": {"method": "r²SCAN", "program": "dft", "energy_above_hull_meV_per_atom": 76, "magnetic_order": "none"}, "notes_on_the_results": {"notes": ["The free electrons' plasma energy is 1.96 eV (2.1 at 34° from a, 2.0 along b and 1.8 at 50° from c). The plasmon is given for light polarised in the direction in which the crystal conducts best. That polarisation's ε₁ first rises through zero at 0.82 eV, but with an ε₂ of 29 that is too damped to count as a plasmon. The lowest zero that is sharp, or has little loss, is the plasmon at 10.98 eV.", "Up to 8 eV, the mean ε₂ of the transitions between bands has local peaks of 9.1 at 3.4 eV and 7.8 at 5.0 eV. For light polarised in the direction in which the crystal conducts best, the ε₂ of the transitions between bands is already over 1 at 0.3 eV, the lowest energy that is looked at, so no onset is given. A clear window, in which it stays under 1 just above the plasmon, is looked for only where the plasmon lies under 5 eV.", "At 633 nm, by axis, ε is −3.0 + 10i along b, −2.3 + 9.2i at 3° from c and 1.1 + 7.2i nearly perpendicular to the bc plane. Depending on the polarisation, the reflectance runs from 34 to 50%, a contrast of 16 points.", "Between 0.5 and 5 eV, a small sphere of it in water absorbs with its most prominent peak at 4.16 eV, where its cross-section for each volume is 48 μm² per μm³ and ε is 0.37 + 6.6i for the polarisation that absorbs most. The sphere's plasmon needs ε₁ near −3.5 and a small ε₂.", "From 1.66 eV to 2.55 eV, ε₁ is negative for one polarisation and positive for another, and that is the widest of several such stretches. But to count as hyperbolic it has to be larger in size than ε₂ in both, and no such range is 0.05 eV wide. Within that stretch it comes nearest at 2.24 eV, where ε is −2.7 + 7.7i along b and 4.1 + 6.6i at 32° from a.", "The remaining notes are on the crystal's structure and ground state.", "Another structure of this formula, one from Alexandria in space group Cmcm, lies 51 meV per atom below the crystal."]}, "run_times": {"this_property": ["r²SCAN single point with independent-particle optics (12 atoms, 180 k-points, 45-point k-mesh for the optics, 236 bands, k·p interpolation between the k-points): 94 s on 16 vCPUs (Intel Xeon)."]}}